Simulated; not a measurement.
{"formula": "LiNiGaF6", "space_group": "P4_2nm", "property": "band gap", "method": {"name": "HSE06, without phonons or spin–orbit coupling", "program": "dft", "known_error": "In our tests on 44 magnetic insulators of 3d metals, HSE06 missed the measured gap, mostly an edge of absorption, by 0.7 eV on average, and was usually too wide."}, "notes": ["Whether the gap is direct is judged in the zone of the magnetic cell, which is twice as large as the crystal's primitive cell and folds its bands.", "Excitations within a partly filled d shell can absorb light far below this gap.", "The remaining notes are on the crystal's structure and ground state.", "r²SCAN+U can choose the wrong magnetic order, or give one to a crystal that really has none."], "structure": {"cell": {"a": 4.605, "c": 8.969}, "sites": [["Li", "2a", 0, 0, 0], ["Ni", "2a", 0, 0, 0.3299], ["Ga", "2a", 0, 0, 0.6659], ["F", "4c", 0.1927, 0.1927, 0.5067], ["F", "4c", 0.1933, 0.1933, 0.8236], ["F", "4c", 0.2082, 0.2082, 0.1654]], "relaxed_in": "r²SCAN+U (U = 2.4 eV on Ni)", "starting_structure": "a calculated one from the Alexandria database"}, "values": {"band_gap_eV": 6.58, "gap_type": "direct", "least_direct_gap_eV": 6.58, "sizes_of_the_largest_moments_within_atomic_spheres_μB": {"Ni": 1.77}}, "ground_state": {"method": "r²SCAN+U", "program": "dft", "energy_above_hull_meV_per_atom": 0, "band_gap_eV": 5.48, "magnetic_order": "antiferromagnetic"}, "run_times": {"this_property": ["HSE06 single point with band energies (36 atoms, 16 k-points, bands at 5 k-points, spin-polarised): 60 s on 16 vCPUs (AMD EPYC)."]}}